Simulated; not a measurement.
{"formula": "LaAu3Sn", "space_group": "Cmcm", "property": "orbital make-up of the electronic states", "method": {"name": "r²SCAN, with Löwdin's projections of the states", "program": "our DFT code", "known_error": "In our tests on 61 crystals, our DFT code and VASP agreed within 0.05 eV on a centre and 1 point on a share nine times in ten, but another choice of orbitals often changes a share by 10 to 60% of itself, and typically moves a centre by 0.1 eV, or by 0.3 for an early metal's d and 0.7 for a metal's p."}, "notes": ["Our DFT code projects the states on free atoms' orbitals, made orthogonal by Löwdin's method, and our own script averages over energy, so counts and shares are approximate.", "A shell's centre is the mean energy of the middle 80% of its filled states, over all its element's atoms, and its marks are the means around their 10% and 90% points. Its count includes its share of the bonds, so a formally empty shell has one too.", "Energies are from the Fermi level, and states are counted down to −12 eV, or −17 for La 5d, Sn 5s and Sn 5p. A shell may have gaps between its marks, so its centre is a mean and needn't be a level. Weight in a distant band can pull a mark far out, and the centre too.", "Densities of states are of both spins, and are converged to about 5%, except beside narrow peaks and in dips. Those at the Fermi level are averaged over about 0.1 eV, so beside a steep edge they take in its tail.", "The rest of the states lies in shells that aren't named, such as most elements' outer s, or in no orbital, as between the atoms. Most metals' empty p shells aren't projected on, so their neighbours' counts and shares take in part of that weight.", "The d shell of La is wide enough to take in part of the neighbours' states, so its weight in the filled states and at the Fermi level can be too high.", "The f shell of La is empty in the free atom, so its count is mixed in from other states, and its weight in the filled states and at the Fermi level depends much on the projection.", "These states are calculated without spin–orbit coupling, which would split Au 5d and Sn 5p."], "structure": {"cell": {"a": 3.837, "b": 27.299, "c": 4.475}, "sites": [["La", "4c", 0, 0.0792, 0.25], ["Au", "4c", 0, 0.3718, 0.25], ["Au", "4c", 0, 0.4715, 0.25], ["Au", "4c", 0, 0.6927, 0.25], ["Sn", "4c", 0, 0.7941, 0.25]], "relaxed_in": "r²SCAN", "starting_structure": "a calculated one from the Alexandria database"}, "values": {"filled_shells": {"La 5d": {"electrons_per_atom": 2.1, "centre_eV": -2.8, "lower_mark_eV": -6.1, "upper_mark_eV": -0.3}, "La 4f": {"electrons_per_atom": 0.2, "centre_eV": -2.25, "lower_mark_eV": -5.6, "upper_mark_eV": -0.2}, "Au 5d": {"electrons_per_atom": 9.6, "centre_eV": -4.8, "lower_mark_eV": -6.1, "upper_mark_eV": -3.3}, "Sn 5s": {"electrons_per_atom": 1.7, "centre_eV": -6.96, "lower_mark_eV": -9.7, "upper_mark_eV": -1.6}, "Sn 5p": {"electrons_per_atom": 2.7, "centre_eV": -3.46, "lower_mark_eV": -7.0, "upper_mark_eV": -0.4}}, "states_at_the_fermi_level_per_eV_per_atom": 0.44, "mean_states_per_eV_per_atom_in_ranges_from_the_fermi_level": {"−1.5 to 0 eV": 0.41, "−0.3 to 0 eV": 0.48, "0 to 0.3 eV": 0.44, "0 to 1.5 eV": 0.57}, "shares_at_the_fermi_level_percent": {"La 5d": 29, "Sn 5p": 27, "Au 5d": 9, "La 4f": 5, "Sn 5s": 4, "the rest": 26}, "states_at_the_fermi_level_per_eV_per_atom_of_its_element": {"La 5d": 0.64, "La 4f": 0.1, "Au 5d": 0.066, "Sn 5s": 0.078, "Sn 5p": 0.6}}, "ground_state": {"method": "r²SCAN", "program": "our DFT code", "energy_above_hull_meV_per_atom": 71, "magnetic_order": "none"}, "notes_on_the_results": {"notes": ["Within 1.5 eV of the Fermi level the density of states, per eV and atom and averaged over about 0.1 eV, is highest (0.86) at the upper end of that range. Within 1.5 eV of the Fermi level it is lowest (0.30) at −1.20 eV."]}, "run_times": {"this_property": ["Our DFT code, r²SCAN single point with density of states (10 atoms, 648 k-points, 4,335-point k-mesh for the density of states): 2.1 min on 16 vCPUs (Intel Xeon)."]}}